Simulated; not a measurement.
{"formula": "Ag2NiCr3Se8", "space_group": "R-3m", "property": "phonon spectrum", "method": {"name": "harmonic phonons by finite displacements in r²SCAN", "program": "The DFT code for the forces and phonopy 4.13 for the interpolation, with our own scripts for the force constants and sums", "known_error": "In our tests on crystals that r²SCAN makes magnetic metals, the highest optical frequency at Γ, without any longitudinal shift, was typically 4% from the measured one and at worst 19% (12 crystals), but it gave a stable ferromagnet (hcp Co) a large imaginary mode in two programs."}, "notes": ["The force constants are from frozen waves at 4 distinct wavevectors, on a superlattice that is at least 14 Å across.", "The electrons are smeared by 0.15 eV, which weakens any anomaly that comes from the Fermi surface.", "The sums over the modes are given whether or not the crystal survives to each temperature, and leave out anharmonicity, thermal expansion, the electrons' part and the spins' part.", "The k-points can move a metal's low modes far: in our tests a denser mesh raised one by half in one metal, and made a large imaginary one real in another.", "An instability that the Fermi surface causes between the calculated wavevectors could be missed, as could a weak one to a uniform strain.", "The Debye temperature is that of a Debye spectrum with the same mean frequency, and can lie far from the usual one, which rests on the sound waves.", "The dispersion's lines are in the reciprocal axes of the conventional cell, and run from Γ up to the wave that doubles the primitive cell. A point with * is interpolated, which is least sure for the lowest branches, and can make a real mode imaginary.", "Wavevectors q are in the reciprocal axes of the conventional cell.", "The remaining notes are on the crystal's structure and ground state.", "Without a U, r²SCAN can turn an insulating sulfide or selenide with moments into a metal, as r²SCAN did GaV₄S₈ in our tests, though most such metals had no gap in HSE06 either.", "r²SCAN can give a metal moments that are too large, or that the real one lacks, and can choose the wrong order."], "caution": "The crystal's structure or ground state is in some doubt; see the notes after the results.", "structure": {"cell": {"a": 7.458, "c": 18.546}, "sites": [["Ag", "6c", 0, 0, 0.3737], ["Ni", "3a", 0, 0, 0], ["Cr", "9d", 0.5, 0, 0.5], ["Se", "6c", 0, 0, 0.2365], ["Se", "18h", 0.1456, 0.8544, 0.0853]], "relaxed_in": "r²SCAN", "starting_structure": "a calculated one, made by putting other elements into a structure from the Materials Project or the Crystallography Open Database and relaxing it with the learned potential PET-OMat"}, "values": {"has_imaginary_modes": false, "highest_frequency_cm-1": 283, "optical_frequencies_at_gamma_cm-1": [73, 73, 75, 75, 80, 84, 88, 88, 90, 126, 126, 138, 138, 144, 144, 144, 155, 166, 166, 166, 166, 174, 201, 201, 202, 203, 218, 218, 227, 228, 233, 235, 235, 249, 249, 264, 264, 265, 283], "frequencies_at_zone_boundary_cm-1": {"q = (0, 0, 3/2)": [32, 32, 60, 60, 76, 76, 80, 84, 90, 108, 108, 110, 111, 111, 113, 133, 133, 150, 150, 152, 165, 165, 165, 169, 169, 191, 191, 199, 205, 223, 228, 228, 228, 231, 231, 232, 244, 244, 257, 257, 268, 281], "q = (1/2, 0, 1/2)": [37, 37, 57, 60, 73, 79, 80, 80, 81, 108, 109, 109, 116, 116, 121, 134, 135, 140, 143, 146, 151, 159, 165, 179, 183, 185, 189, 193, 212, 216, 220, 221, 221, 233, 239, 242, 247, 252, 253, 265, 265, 273], "q = (0, 1/2, 1)": [49, 49, 50, 57, 80, 83, 83, 86, 101, 103, 104, 107, 108, 114, 119, 120, 138, 141, 146, 147, 150, 166, 170, 177, 181, 184, 184, 191, 211, 218, 220, 223, 229, 231, 240, 245, 248, 250, 255, 259, 262, 271]}, "dispersion_cm-1": {"(ζ, 0, 0)": {"ζ = 0": [0, 0, 0, 73, 73, 75, 75, 80, 84, 88, 88, 90, 126, 126, 138, 138, 144, 144, 144, 155, 166, 166, 166, 166, 174, 201, 201, 202, 203, 218, 218, 227, 228, 233, 235, 235, 249, 249, 264, 264, 265, 283], "ζ = 3/4*": [35, 45, 58, 62, 76, 77, 81, 85, 86, 91, 96, 109, 112, 124, 128, 132, 135, 144, 145, 150, 154, 162, 169, 175, 175, 188, 191, 197, 208, 221, 222, 222, 226, 232, 236, 240, 244, 252, 255, 261, 265, 277], "ζ = 3/2": [49, 49, 50, 57, 80, 83, 83, 86, 101, 103, 104, 107, 108, 114, 119, 120, 138, 141, 146, 147, 150, 166, 170, 177, 181, 184, 184, 191, 211, 218, 220, 223, 229, 231, 240, 245, 248, 250, 255, 259, 262, 271]}, "(ζ, ζ, 0)": {"ζ = 0": [0, 0, 0, 73, 73, 75, 75, 80, 84, 88, 88, 90, 126, 126, 138, 138, 144, 144, 144, 155, 166, 166, 166, 166, 174, 201, 201, 202, 203, 218, 218, 227, 228, 233, 235, 235, 249, 249, 264, 264, 265, 283], "ζ = 1/3*": [48, 53, 53, 59, 75, 80, 81, 85, 91, 101, 101, 104, 116, 121, 127, 129, 137, 139, 139, 145, 151, 154, 176, 178, 181, 182, 188, 190, 213, 215, 220, 221, 223, 235, 240, 241, 250, 252, 256, 258, 267, 268], "ζ = 1/2": [49, 49, 50, 57, 80, 83, 83, 86, 101, 103, 104, 107, 108, 114, 119, 120, 138, 141, 146, 147, 150, 166, 170, 177, 181, 184, 184, 191, 211, 218, 220, 223, 229, 231, 240, 245, 248, 250, 255, 259, 262, 271]}, "(0, 0, ζ)": {"ζ = 0": [0, 0, 0, 73, 73, 75, 75, 80, 84, 88, 88, 90, 126, 126, 138, 138, 144, 144, 144, 155, 166, 166, 166, 166, 174, 201, 201, 202, 203, 218, 218, 227, 228, 233, 235, 235, 249, 249, 264, 264, 265, 283], "ζ = 3/4*": [21, 21, 56, 68, 68, 75, 75, 85, 86, 88, 95, 95, 122, 122, 134, 134, 144, 147, 147, 148, 166, 166, 167, 167, 169, 196, 196, 201, 204, 221, 221, 225, 230, 230, 235, 235, 247, 247, 261, 261, 266, 282], "ζ = 3/2": [32, 32, 60, 60, 76, 76, 80, 84, 90, 108, 108, 110, 111, 111, 113, 133, 133, 150, 150, 152, 165, 165, 165, 169, 169, 191, 191, 199, 205, 223, 228, 228, 228, 231, 231, 232, 244, 244, 257, 257, 268, 281]}}, "density_of_states": {"bin_width_cm-1": 20, "percent_of_modes": [0, 2, 5, 8, 10, 7, 9, 10, 8, 8, 5, 12, 10, 6, 0]}, "mean_frequency_cm-1": 160, "mean_frequency_by_element_cm-1": {"Ag": 99, "Ni": 199, "Cr": 211, "Se": 152}, "debye_temperature_of_the_mean_frequency_K": 308, "widest_gap_cm-1": 0, "zero_point_energy_meV_per_atom": 29.8, "vibrational_free_energy_meV_per_atom": {"50 K": 29, "100 K": 25, "200 K": 5, "298 K": -27, "600 K": -165, "1000 K": -409}, "vibrational_entropy_J_per_K_mol_atoms": {"50 K": 4.1, "100 K": 12.4, "200 K": 25.9, "298 K": 35.0, "600 K": 51.9, "1000 K": 64.5}, "isochoric_heat_capacity_J_per_K_mol_atoms": {"50 K": 7.7, "100 K": 16.2, "200 K": 22.0, "298 K": 23.5, "600 K": 24.6, "1000 K": 24.8}, "isochoric_specific_heat_at_298_K_J_per_g_K": 0.31, "mean_on_site_force_constant_N_per_m": {"Ag": 76, "Ni": 148, "Cr": 150, "Se": 124}, "rms_displacement_along_one_axis_at_298_K_Å": {"Ag": 0.118, "Ni": 0.093, "Cr": 0.099, "Se": 0.1}, "rms_displacement_along_one_axis_at_0_K_Å": {"Ag": 0.044, "Ni": 0.042, "Cr": 0.045, "Se": 0.042}, "rms_displacement_by_axis_at_298_K_Å": {"Ag": {"c": 0.112, "perpendicular to c": 0.12}, "Ni": {"c": 0.094, "perpendicular to c": 0.092}, "Cr": {"c": 0.101, "perpendicular to c": 0.098}, "Se": {"c": 0.1, "perpendicular to c": 0.1}}}, "ground_state": {"method": "r²SCAN", "program": "dft", "energy_above_hull_meV_per_atom": 15, "magnetic_order": "ferromagnetic", "kind_of_order_is_decided_in_this_method": false}, "notes_on_the_results": {"notes": ["The zone's boundary is listed only where a wave doubles the cell. The softest mode there has 59% of its kinetic energy on Se, 21% on Ag and 20% on Cr, and moves the atoms mostly perpendicular to c.", "The spectrum has no gap wider than 6 cm⁻¹.", "The forces are those of its calculated ferromagnetic order at 0 K.", "The remaining notes are on the crystal's structure and ground state.", "The magnetic order is undecided, since the lowest states are too close to rank with confidence."]}, "run_times": {"this_property": ["r²SCAN single point, 49 runs (spin-polarised): from 83 s (14 atoms, 400 k-points) to 15 min (28 atoms, 200 k-points) on 16 vCPUs (Intel Xeon), summing to 6.9 h.", "phonopy, phonon spectrum and thermal properties from given force constants (14 atoms): 1 s on 4 vCPUs (AMD EPYC).", "phonopy, phonon density of states from given force constants (14 atoms): 1 s on 4 vCPUs (AMD EPYC).", "phonopy, phonon dispersion from given force constants (14 atoms): 1 s on 4 vCPUs (AMD EPYC).", "Together these used 110 vCPU-hours."]}}